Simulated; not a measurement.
{"formula": "Sr2PtGa3", "space_group": "P6_3/mmc", "property": "optical response and colour of a metal", "method": {"name": "r²SCAN", "program": "dft", "known_error": "In our tests on 21 metals, its reflectance near 633 nm missed the measured one by 4 percentage points in the median, but by 19 to 28 in copper, TiN and AuAl₂, and in an earlier test by 38 in VN."}, "notes": ["The spectrum is that of independent particles, without local fields or spin–orbit coupling. The free electrons' damping isn't calculated, but taken as 0.1 eV. The transitions between bands are smeared by 0.1 eV, and their lifetimes, which would smooth peaks and dips, are left out.", "A reflectance is a flat surface's at normal incidence, and the colour is that of its mirror reflection in daylight. They and ε are means over polarisations. The film is free-standing and has that mean ε, and the sunlight is AM1.5G. The sphere is far smaller than the wavelength, and a value for a range is a mean over photon energy. The dip is the lowest clear local minimum from 390 to 750 nm, and its place is only rough.", "The lowest plasmon is taken as the first energy at which ε₁ rises through zero with an ε₂ under 2, or under 5 if that zero is sharp. The strongest peak of energy loss can lie far higher. Over 8 eV ε₁ often grazes zero, so the plasmon can be many eV wide, and another zero could have counted. Its energy hasn't been tested against measurement."], "structure": {"cell": {"a": 5.833, "c": 8.771}, "sites": [["Sr", "4f", "1/3", "2/3", 0.0506], ["Pt", "2a", 0, 0, 0], ["Ga", "6h", 0.8436, 0.6872, 0.25]], "relaxed_in": "r²SCAN", "starting_structure": "a calculated one from the Alexandria database"}, "values": {"unscreened_plasma_energy_of_free_electrons_eV": 3.58, "least_unscreened_plasma_energy_over_polarisations_eV": 3.04, "polarisation_of_plasmon_and_onset": "across c", "lowest_plasmon_eV": 12.59, "interband_onset_eV": null, "reflectance_percent": {"450 nm": 49, "550 nm": 46, "633 nm": 53, "650 nm": 54}, "permittivity_at_633_nm": {"ε1": -3.1, "ε2": 16}, "dip_in_reflectance": {"wavelength_nm": 530, "reflectance_percent": 46}, "interband_ε2": {"0.5 eV": 64, "0.75 eV": 34, "1 eV": 30, "1.25 eV": 26, "1.5 eV": 25, "2 eV": 16, "3 eV": 13, "5 eV": 5.9}, "plasmonic_quality_−ε1/ε2_at_633_nm": 0.19, "colour_CIELAB": {"L*": 75, "a*": 4, "b*": -1, "C*": 5}, "sunlight_absorbed_by_an_opaque_piece_percent": 44, "daylight_through_a_10_nm_film_percent": 31, "width_of_hyperbolic_range_eV": 0.0, "absorption_of_a_small_sphere_in_water_um2_per_um3": {"400 to 700 nm": 17, "700 to 1350 nm": 5.8}, "mean_interband_ε2_from_800_to_2500_nm": 34}, "ground_state": {"method": "r²SCAN", "program": "dft", "energy_above_hull_meV_per_atom": 84, "magnetic_order": "none"}, "notes_on_the_results": {"notes": ["The free electrons' plasma energy is 3.58 eV (3.8 across c and 3.0 along c). The plasmon is given for light polarised across c, where the crystal conducts best. That polarisation's ε₁ first rises through zero at 0.92 eV, but with an ε₂ of 26 that is too damped to count as a plasmon. The lowest zero that is sharp, or has little loss, is the plasmon at 12.59 eV.", "Up to 8 eV, the mean ε₂ of the transitions between bands has a local peak of 66 at 0.5 eV. For light polarised across c, the ε₂ of the transitions between bands is already over 1 at 0.3 eV, the lowest energy that is looked at, so no onset is given. A clear window, in which it stays under 1 just above the plasmon, is looked for only where the plasmon lies under 5 eV.", "At 633 nm, by axis, ε is −4.4 + 20i across c and −0.44 + 9.5i along c. Depending on the polarisation, it reflects 58% across c and 42% along c, a contrast of 16 points.", "The absorption of a small sphere of it in water has no strong, clear peak between 0.5 and 5 eV, but rises to 87 μm² per μm³ by 5 eV. The sphere's plasmon needs ε₁ near −3.5 and a small ε₂.", "From 1.99 eV to 3.39 eV, ε₁ is negative for one polarisation and positive for another, and that is the widest of several such stretches. But to count as hyperbolic it has to be larger in size than ε₂ in both, and no such range is 0.05 eV wide. Within that stretch it comes nearest at 2.68 eV, where ε is −4.3 + 13i across c and 10 + 13i along c.", "The remaining notes are on the crystal's structure and ground state.", "Another structure of this formula, one from Alexandria in space group Pmm2, lies 43 meV per atom below the crystal."]}, "run_times": {"this_property": ["r²SCAN single point with independent-particle optics (12 atoms, 320 k-points, 184 bands, k·p interpolation between the k-points): 3.6 min on 4 vCPUs (Intel Xeon)."]}}